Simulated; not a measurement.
{"formula": "Ca5Mg4In", "space_group": "P4/mmm", "property": "Bader charges", "method": {"name": "r²SCAN, with Bader's analysis of the density", "program": "our DFT code", "known_error": "In our tests on over 100 crystals, our DFT code's and VASP's mean charges of an element differed by 0.01 e in the median, and by about 0.3 e at most, in perchlorates, where our DFT code's match a calculation with all the electrons."}, "notes": ["Sites are numbered by element in the order of the structure's list, and are given only where an element's atoms differ by 0.05 e or more.", "A Bader charge is not an oxidation state: in a salt it's usually smaller, and in an alloy it also counts how the atoms share the space.", "Our own script averages the atoms' charges, and gives any maximum of the density on a bond between two like atoms of a non-metal or metalloid to those atoms.", "Electrons between the atoms, as in an electride, count as an atom's unless the density has a maximum there."], "structure": {"cell": {"a": 3.933, "c": 19.782}, "sites": [["Ca", "1a", 0, 0, 0], ["Ca", "2g", 0, 0, 0.2033], ["Ca", "2g", 0, 0, 0.4061], ["Mg", "2h", 0.5, 0.5, 0.1014], ["Mg", "2h", 0.5, 0.5, 0.3042], ["In", "1d", 0.5, 0.5, 0.5]], "relaxed_in": "r²SCAN", "starting_structure": "a calculated one from the Alexandria database"}, "values": {"mean_charges_e": {"Ca": 1.23, "Mg": -1.12, "In": -1.66}, "charges_of_unlike_sites_e": {"Ca1": 1.2, "Ca2": 1.2, "Ca3": 1.26, "Mg1": -1.2, "Mg2": -1.04}, "mean_basin_volumes_Å3": {"Ca": 17.7, "Mg": 42.7, "In": 46.4}}, "ground_state": {"method": "r²SCAN", "program": "our DFT code", "energy_above_hull_meV_per_atom": 47, "magnetic_order": "none"}, "run_times": {"this_property": ["Our DFT code, r²SCAN single point with Bader charges (10 atoms, 324 k-points): 27 s on 4 vCPUs (AMD EPYC)."]}}